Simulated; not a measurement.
{"formula": "SiN2", "space_group": "Pa-3", "property": "Raman spectrum", "method": {"name": "harmonic modes at Γ, from force constants, Born charges and Raman tensors by perturbation theory in r²SCAN, with Placzek's formula for a powder's areas at 532 nm and 300 K, off resonance", "program": "The DFT code, with our own scripts for the modes, their symmetries and their areas", "known_error": "In our tests on 40 insulators, half of 110 measured Raman lines were met within 1.4%, and nine in ten within 7%; the line of largest area was the one that is measured strongest in 8 of 10 crystals (whose spectra we took from memory), and no efficiency was set against a measured one."}, "notes": ["Strongest means of largest area. Widths aren't calculated, and a narrow line may stand taller.", "Only a few kinds of bond are examined in naming a mode's motion, so it may also stretch others.", "The remaining notes are on the crystal's structure and ground state.", "The gap in r²SCAN is typically 20 to 30% too narrow, by our tests."], "structure": {"cell": {"a": 4.44}, "sites": [["Si", "4a", 0, 0, 0], ["N", "8c", 0.4043, 0.4043, 0.4043]], "relaxed_in": "r²SCAN", "starting_structure": "a calculated one from the Open Quantum Materials Database"}, "values": {"lines_allowed_by_symmetry": 5, "strongest_line_cm-1": 1019, "strongest_line_percent_of_area": 63, "strongest_line_efficiency_1e-9_per_cm_per_sr": 160, "total_efficiency_1e-9_per_cm_per_sr": 250, "lines": [{"frequency_cm-1": 772, "symmetry": "Tg", "area_percent_of_strongest": 29, "kinetic_energy_and_motion": "N 100%; turns N₂ groups"}, {"frequency_cm-1": 820, "symmetry": "Tg", "area_percent_of_strongest": 2, "kinetic_energy_and_motion": "N 100%; turns N₂ groups"}, {"frequency_cm-1": 822, "symmetry": "Eg", "area_percent_of_strongest": 2, "kinetic_energy_and_motion": "N 100%; turns N₂ groups"}, {"frequency_cm-1": 991, "symmetry": "Ag", "area_percent_of_strongest": 27, "kinetic_energy_and_motion": "N 100%; stretches N–N"}, {"frequency_cm-1": 1019, "symmetry": "Tg", "area_percent_of_strongest": 100, "kinetic_energy_and_motion": "N 100%; stretches N–N"}], "optical_modes_by_where_symmetry_allows_them": {"Raman": "Ag + Eg + 3Tg", "infrared": "5Tu", "neither Raman nor infrared": "2Au + 2Eu"}, "mean_electronic_permittivity": 5.2}, "ground_state": {"method": "r²SCAN", "program": "dft", "energy_above_hull_meV_per_atom": 375, "magnetic_order": "none"}, "notes_on_the_results": {"notes": ["A separate calculation of its harmonic spectrum, by frozen waves, found no imaginary mode at its own wavevectors."]}, "run_times": {"this_property": ["r²SCAN DFPT Γ-point phonons, permittivity and Born charges with their ground state (12 atoms, 5×5×5 k-mesh, further k-points of its own for the field's response): 8 s on 16 vCPUs (AMD EPYC).", "r²SCAN DFPT Raman tensors and χ⁽²⁾ with their ground state (12 atoms, 4×4×4 k-mesh, further k-points of its own for the field's response): 10 s on 16 vCPUs (AMD EPYC).", "Together these used 4.8 vCPU-minutes."]}}